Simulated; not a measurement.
{"formula": "Zr4RhBi2", "space_group": "I4/mcm", "property": "electric field gradients and quadrupole couplings", "method": {"name": "r²SCAN", "program": "dft", "known_error": "In our tests on 74 crystals, 83 quadrupole couplings of various elements lay typically 10% from the measured ones, and within 25% four times in five, though small ones can be far off."}, "notes": ["The gradients are for atoms at rest. Vzz is the tensor's principal value of largest size. A coupling is the size of eQVzz/h, for the isotope's tabulated quadrupole moment Q (Stone, IAEA, INDC(NDS)-0833, 2021, and for Bi arXiv:2503.19488). The gradients are calculated with harder PAW data than usual, which can change the gradients at elements other than Bi by about a tenth.", "Spin–orbit coupling is left out, which can move the gradients at and beside Bi. In our tests it moved some heavy elements' by next to nothing, and Bi's in Bi₂Se₃ by over half."], "caution": "Some of these results are doubtful; see the notes after them.", "structure": {"cell": {"a": 11.207, "c": 5.337}, "sites": [["Zr", "16k", 0.0836, 0.202, 0], ["Rh", "4a", 0, 0, 0.25], ["Bi", "8h", 0.1416, 0.6416, 0]], "relaxed_in": "r²SCAN", "starting_structure": "a calculated one, made by putting other elements into a structure from the Materials Project or the Crystallography Open Database and relaxing it with the learned potential PET-OMat"}, "values": {"sites": {"Zr": {"Vzz_1e21_V_per_m2": 5.78, "asymmetry": 0.01, "isotope": "91Zr", "quadrupole_coupling_size_MHz": 24.6, "highest_NQR_line_MHz": 7.38}, "Rh": {"Vzz_1e21_V_per_m2": -0.6, "asymmetry": 0.0}, "Bi": {"Vzz_1e21_V_per_m2": 16.1, "asymmetry": 0.48, "Vzz_axis": "along c", "isotope": "209Bi", "quadrupole_coupling_size_MHz": 165, "highest_NQR_line_MHz": 26.9}}}, "ground_state": {"method": "r²SCAN", "program": "dft", "energy_above_hull_meV_per_atom": 29, "magnetic_order": "none"}, "notes_on_the_results": {"notes": ["By Löwdin's projections, Bi's p orbital along the axis of Vzz holds 1.24 electrons, and the two across it 1.25 each on average. These counts move charge from anions to cations, so they compare only between sites with like neighbours, and to about 0.03 electron. In our tests an imbalance of under 0.2 electron followed the gradient poorly.", "At Zr and Rh, a coarser mesh of k-points may change the gradient by up to a quarter, or by 0.04 × 10²¹ V/m² where it is small."]}, "run_times": {"this_property": ["r²SCAN single point with electric field gradients (14 atoms, 648 k-points, 800 eV cutoff): 66 s on 16 vCPUs (AMD EPYC).", "r²SCAN single point with electric field gradients (14 atoms, 320 k-points, 800 eV cutoff): 1.7 min on 4 vCPUs (AMD EPYC).", "r²SCAN single point (14 atoms, 320 k-points): 55 s on 4 vCPUs (AMD EPYC).", "Together these used 28 vCPU-minutes."]}}